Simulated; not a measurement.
{"formula": "Ba2Ag2Se3", "space_group": "C2/m", "property": "refractive index and optical absorption", "method": {"name": "r²SCAN+rVV10 by independent particles, moved to HSE06's gap, without excitons, local fields, phonons or spin–orbit coupling", "program": "dft", "known_error": "In our tests on 54 crystals with direct gaps over 1.2 eV, it missed the refractive index measured below the gap by 3% on average, while Abbe numbers were about a quarter too high, and absorption near the edge was often only half the measured."}, "notes": ["The onsets share the error of HSE06's gap. In our tests on 80 compounds of Cu or Ag, HSE06 missed the measured gap by 0.35 eV on average, and was usually too narrow.", "The remaining notes are on the crystal's structure and ground state.", "r²SCAN+rVV10 puts Cu's and Ag's filled d levels too high, so such a compound's gap is typically 0.6 to 1.1 eV too narrow, and can close."], "caution": "Some of these results are doubtful; see the notes after them.", "structure": {"cell": {"a": 16.231, "b": 4.383, "c": 12.949, "beta": 121.57}, "sites": [["Ag", "4i", 0.0391, 0, 0.3316], ["Ag", "4i", 0.4132, 0, 0.3312], ["Ba", "4i", 0.2637, 0, 0.6593], ["Ba", "4i", 0.4007, 0, 0.0452], ["Se", "4i", 0.0861, 0, 0.1593], ["Se", "4i", 0.1644, 0, 0.8208], ["Se", "4i", 0.387, 0, 0.5233]], "relaxed_in": "r²SCAN+rVV10", "starting_structure": "a calculated one from the Alexandria database"}, "values": {"refractive_index_at_long_wavelengths": 2.52, "electronic_permittivity": 6.36, "refractive_index_at_589_nm": 2.81, "refractive_index_at_589_nm_by_polarisation": {"at 19° from a": 2.71, "at 51° from c": 2.85, "along b": 2.86}, "birefringence_at_long_wavelengths": 0.101, "birefringence_at_589_nm": 0.15, "abbe_number": null, "onset_of_direct_absorption_at_1_per_μm_eV": 2.19, "onset_above_band_gap_eV": 0.14, "onset_of_direct_absorption_at_10_per_μm_eV": 3.06, "direct_absorption_at_589_nm_per_μm": 0.59, "efficiency_of_an_ideal_solar_cell_0.5_μm_thick_by_direct_absorption_percent": 18.3}, "ground_state": {"method": "r²SCAN+rVV10", "program": "dft", "energy_above_hull_meV_per_atom": 24, "magnetic_order": "none"}, "notes_on_the_results": {"notes": ["Every transition is moved up by 0.50 eV, which makes the least direct gap 2.05 eV, as in HSE06. That is also its band gap.", "The transition across r²SCAN+rVV10's least direct gap, at Γ, is allowed: its Kane energy 2|p|²/m is 1.83 eV, as a mean over polarisations.", "Some polarisation reaches 1 per μm at 2.07 eV, and at 2.40 eV all of them do, a spread of 0.33 eV. The first polarisation lies along b and the last at 10° from c, 90° apart.", "Up to 9 eV, the mean ε₂, smoothed by 0.1 eV, has a peak of 7.7 at 4.2 eV.", "Light of 589 nm lies above the direct gap, so the index there is the real part of a complex one, which we haven't tested and which can change fast with the wavelength. The mean index rises by 0.2079 from 656 to 486 nm, for an Abbe number of 8.7, which doesn't count, since the crystal absorbs at or near those wavelengths.", "Sunlight (AM1.5G) offers 13.4 mA/cm² above the band gap of 2.05 eV, of which a film 500 nm thick on a mirror, with no reflection at its front, absorbs 11.3. With only the radiative loss of a perfect absorber with that gap, a film's efficiency would be 18.3%."]}, "run_times": {"this_property": ["HSE06 single point with band energies (14 atoms, 36 k-points, bands at 3 k-points): 35 s on 16 vCPUs (AMD EPYC).", "r²SCAN+rVV10 single point with independent-particle optics (14 atoms, 54 k-points, 196 bands, k·p interpolation between the k-points): 85 s on 4 vCPUs (AMD EPYC).", "r²SCAN+rVV10 single point with independent-particle optics (14 atoms, 54 k-points, 1 k-point for the optics, 46 empty bands): 40 s on 4 vCPUs (AMD EPYC).", "Together these used 18 vCPU-minutes."]}}